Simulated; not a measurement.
{"formula": "Ca2MnPaO6", "space_group": "P2_1/c", "property": "band gap", "method": {"name": "HSE06, without phonons or spin–orbit coupling, but for the values that name the coupling", "program": "dft", "known_error": "In our tests on 44 magnetic insulators of 3d metals, HSE06 missed the measured gap, mostly an edge of absorption, by 0.7 eV on average, and was usually too wide."}, "notes": ["Whether the gap is direct is judged in the zone of the magnetic cell, which is twice as large as the crystal's primitive cell and folds its bands.", "Excitations within a partly filled d shell can absorb light far below this gap.", "That is with the moments along c, and is only an estimate, since a magnet's band edges may be other states in the two methods.", "The remaining notes are on the crystal's structure and ground state.", "Few compounds of Pa have been made, so a missing competing phase is likelier than usual.", "r²SCAN+U can choose the wrong magnetic order, or give one to a crystal that really has none."], "structure": {"cell": {"a": 5.54, "b": 5.639, "c": 9.819, "beta": 119.94}, "sites": [["Ca", "4e", 0.2058, 0.0521, 0.7398], ["Mn", "2a", 0, 0, 0], ["Pa", "2d", 0.5, 0, 0.5], ["O", "4e", 0.133, 0.2245, 0.4419], ["O", "4e", 0.1969, 0.6996, 0.4266], ["O", "4e", 0.3931, 0.0526, 0.2667]], "relaxed_in": "r²SCAN+U (U = 1.7 eV on Mn)", "starting_structure": "a calculated one from the Alexandria database"}, "values": {"band_gap_eV": 3.48, "gap_type": "indirect", "least_direct_gap_eV": 3.62, "band_gap_with_spin_orbit_eV": 3.42, "sizes_of_the_largest_moments_within_atomic_spheres_μB": {"Mn": 3.33}}, "ground_state": {"method": "r²SCAN+U", "program": "dft", "energy_above_hull_meV_per_atom": 61, "band_gap_eV": 2.06, "band_gap_with_spin_orbit_eV": 2.0, "magnetic_order": "antiferromagnetic"}, "notes_on_the_results": {"notes": ["The gap with spin–orbit coupling is HSE06's, less the 0.06 eV that the coupling takes from the gap in r²SCAN+U on this structure."]}, "run_times": {"this_property": ["HSE06 single point with band energies (40 atoms, 18 k-points, bands at 7 k-points, spin-polarised): 19 min on 32 vCPUs (Intel Xeon)."]}}